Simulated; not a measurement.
{"material": "NaSn2As2", "space_group": "R-3m (166)", "method": "Plane-wave PAW DFT in our DFT code, on a perfect, fully ordered crystal, which may really be disordered, or stable only at another pressure or temperature. The main method, r²SCAN, relaxed it at 0 K within its space group, and searched its primitive cell for a lower electronic or magnetic state. Its Fermi surface is in r²SCAN, PBEsol, LAK (the meta-GGA of Lebeda, Aschebrock and Kümmel), HSE06 and r²SCAN with spin–orbit coupling, all from that structure and any moments, with no further search. Spin–orbit coupling is left out unless it's named. The interpolated bands were cut into sheets at a row of energies, for a thermal mean at 295 K, and Chambers's formula was summed over the electrons' semiclassical orbits on them, without magnetic breakdown. Except in any section on phonons, the scattering isn't calculated. Every state is assumed to have either the same mean free path λ or the same relaxation time, whose size then cancels from the weak-field Hall coefficient.", "definitions": "The Hall tensor R is that of E = (R B) × J, and is negative for electrons. Its mean is a third of its trace. The Hall density is 1/|eR|, from that mean, and counts the carriers only for a single round pocket. ρλ is the resistivity times an equal path, and its mean is that of the mean conductivity. The Hall mobility is the size of the mean R over the mean resistivity, so in an anisotropic metal it mixes directions. It's left out where the anisotropy is extreme, or puts it above the mobility for every choice of axes. The ballistic conductance is per area of the named plane. x lies along a, y in the plane of a and b, and z at right angles to both.", "tests": "Our tests, as shares of a Hall tensor's largest component (or of 0.5e-10 m³/C, if that is more), for assumed scattering: in the main method, finer meshes and sheets moved about 4,000 metals' tensors at 0 K by a median 0.3%, about one in 100 by over 10%, and the worst by 56%. Our own sum over the triangles stands in for the orbits where the usual sheets failed, where ρλ differs over tenfold between directions, or where the tensors at 0 and 295 K lie very far apart. In PBEsol, VASP with BoltzTraP2 repeated 131 cells of up to 8 atoms within a median 2.5% for equal paths and 5% for equal times, though a tenth were over about 20% off, and the worst 73%. The finer settings moved the mean transverse magnetoresistance at 100 T nm by a median 0.3% of itself and up to 20%, where it's over 0.001%. HSE06's k-mesh is twice as coarse as the others', and neither it nor the phonons' meshes were tested.", "lab_check": "Our Hall coefficients missed their lab check, which was fixed beforehand for equal paths. In 15 nonmagnetic compounds at room temperature, two of them silicides and none an aluminide, the main method's differed from the measured ones by a median 59%, with one sign wrong, and 5 of 14 elements' signs were wrong too. For equal times the compounds' differed by 57%, with no sign wrong. With the phonons' own scattering they differed by 39%, with no sign wrong, in the 14 that gave a value. Most of the measurements are of films or were read off figures, and three doubtful ones were left out. Other studies of three of our worst misses, which we looked for only afterwards, differ from those used by up to tenfold and lie nearer to ours, so these figures may overstate our errors up to twofold.", "doubts": ["Dispersion may matter to its structure, and was left out, so any weakly bound layers or chains may lie too far apart.", "Some of these results are doubtful; see the notes after them."], "with_the_phonons'_scattering": "Its phonons weren't calculated, so its stability is unchecked too.", "Hall_coefficient_at_295_K_for_assumed_scattering_1e-10_m3_C": {"r²SCAN": {"equal_mean_free_paths": {"field along a": 7.57, "field along c": 2.11, "mean": 5.75}, "equal_relaxation_times": {"field along a": -8.21, "field along c": -5.5, "mean": -7.31}}, "PBEsol": {"equal_mean_free_paths": {"field along a": 7.13, "field along c": 0.538, "mean": 4.94}, "equal_relaxation_times": {"field along a": -6.97, "field along c": -6.85, "mean": -6.93}}, "LAK": {"equal_mean_free_paths": {"field along a": 7.02, "field along c": 3.33, "mean": 5.79}, "equal_relaxation_times": {"field along a": -9.41, "field along c": -4.09, "mean": -7.63}}, "HSE06": {"equal_mean_free_paths": {"field along a": 7.9, "field along c": 2.55, "mean": 6.12}, "equal_relaxation_times": {"field along a": -8.24, "field along c": -4.79, "mean": -7.09}}, "r²SCAN with spin–orbit coupling": {"equal_mean_free_paths": {"field along a": 7.47, "field along c": 2.22, "mean": 5.72}, "equal_relaxation_times": {"field along a": -8.32, "field along c": -5.36, "mean": -7.33}}}, "its_mean_for_equal_paths": {"sign": "All 5 methods with a value have it positive, though they share that assumption.", "range_across_methods_1e-10_m3_C": 1.18, "as_percent_of_their_mean_size": 21.0, "equal_times_give_the_opposite_sign_in": ["r²SCAN", "PBEsol", "LAK", "HSE06", "r²SCAN with spin–orbit coupling"]}, "by_band_in_r²SCAN_for_equal_paths": {"about": "The bands near the Fermi level, upwards in energy, but for those with next to no part. Two that a screw axis sticks together on a face of the zone count as one.", "bands": [{"percent_of_the_conductivity": 100.0, "part_of_the_mean_Hall_coefficient_1e-10_m3_C": 5.74}]}, "magnetoresistance": {"about": "The rise of the resistivity in a field, in % and to no finer than 0.001, for equal paths. It depends only on the field times the path. A mean is over fields and currents along x, y and z. These values have no lab check.", "transverse_mean": {"r²SCAN": {"100 T nm": 0.92, "1000 T nm": 40.0}, "PBEsol": {"100 T nm": 0.91, "1000 T nm": 40.0}, "LAK": {"100 T nm": 0.9, "1000 T nm": 39.0}, "HSE06": {"100 T nm": 0.93, "1000 T nm": 40.0}, "r²SCAN with spin–orbit coupling": {"100 T nm": 0.92, "1000 T nm": 40.0}}, "longitudinal_mean": {"r²SCAN": {"100 T nm": 0.53, "1000 T nm": 21.0}, "PBEsol": {"100 T nm": 0.55, "1000 T nm": 24.0}, "LAK": {"100 T nm": 0.48, "1000 T nm": 18.0}, "HSE06": {"100 T nm": 0.53, "1000 T nm": 20.0}, "r²SCAN with spin–orbit coupling": {"100 T nm": 0.54, "1000 T nm": 21.0}}, "in_r²SCAN_at_100_T_nm": {"field along x": {"current along x": 0.42, "current along y": 0.67, "current along z": 1.2}, "field along y": {"current along x": 0.67, "current along y": 0.42, "current along z": 1.2}, "field along z": {"current along x": 0.83, "current along y": 0.83, "current along z": 0.75}}}, "Fermi_surface": {"r²SCAN": {"rho_lambda_1e-16_ohm_m2": {"along a": 29.4, "along c": 60.6, "mean": 35.5}, "mean_speed_1e5_m_s": 5.11, "ballistic_conductance_1e15_S_m2": {"(0001)": 0.157, "(10-10)": 0.236, "(11-20)": 0.24, "(10-11)": 0.233}}, "PBEsol": {"rho_lambda_1e-16_ohm_m2": {"along a": 27.6, "along c": 51.2, "mean": 32.6}, "mean_speed_1e5_m_s": 5.2, "ballistic_conductance_1e15_S_m2": {"(0001)": 0.18, "(10-10)": 0.254, "(11-20)": 0.258, "(10-11)": 0.252}}, "LAK": {"rho_lambda_1e-16_ohm_m2": {"along a": 30.8, "along c": 66.4, "mean": 37.5}, "mean_speed_1e5_m_s": 5.14, "ballistic_conductance_1e15_S_m2": {"(0001)": 0.146, "(10-10)": 0.225, "(11-20)": 0.229, "(10-11)": 0.221}}, "HSE06": {"rho_lambda_1e-16_ohm_m2": {"along a": 29.7, "along c": 62.8, "mean": 36.1}, "mean_speed_1e5_m_s": 5.7, "ballistic_conductance_1e15_S_m2": {"(0001)": 0.153, "(10-10)": 0.233, "(11-20)": 0.237, "(10-11)": 0.23}}, "r²SCAN with spin–orbit coupling": {"rho_lambda_1e-16_ohm_m2": {"along a": 29.6, "along c": 60.3, "mean": 35.6}, "mean_speed_1e5_m_s": 5.08, "ballistic_conductance_1e15_S_m2": {"(0001)": 0.157, "(10-10)": 0.235, "(11-20)": 0.239, "(10-11)": 0.232}}}, "at_0_K": {"Hall_coefficient_1e-10_m3_C": {"r²SCAN": {"equal_mean_free_paths": {"field along a": 9.79, "field along c": 2.18, "mean": 7.25}, "equal_relaxation_times": {"field along a": -8.12, "field along c": -5.49, "mean": -7.24}}}, "largest_change_of_a_component_with_finer_meshes_and_sheets_in_r²SCAN": {"equal_mean_free_paths": {"1e-10_m3_C": 0.042, "percent_of_the_largest_component": 0.4}, "equal_relaxation_times": {"1e-10_m3_C": 0.009, "percent_of_the_largest_component": 0.1}}}, "copper_calculated_likewise": {"Hall_coefficient_at_295_K_1e-10_m3_C": {"with_the_phonons'_scattering": {"r²SCAN": -0.399, "PBEsol": -0.389, "RPBE": -0.477}, "equal_mean_free_paths": {"r²SCAN": -0.357, "PBEsol": -0.358, "LAK": -0.35, "HSE06": -0.375}, "equal_relaxation_times": {"r²SCAN": -0.452, "PBEsol": -0.453, "LAK": -0.444, "HSE06": -0.472}}, "transverse_magnetoresistance_at_100_T_nm_percent": {"r²SCAN": 0.027, "PBEsol": 0.027, "LAK": 0.027, "HSE06": 0.028}}, "structure_in_r²SCAN": {"conventional_cell": {"lengths_A": [4.0286, 4.0286, 27.7111], "angles_deg": [90.0, 90.0, 120.0]}, "primitive_vectors_A": [[2.0143, 1.163, 9.237], [-2.0143, 1.163, 9.237], [0.0, -2.3259, 9.237]], "fractional_sites": [["Na", 0.0, 0.0, 0.0], ["Sn", 0.2113, 0.2113, 0.2113], ["Sn", 0.7887, 0.7887, 0.7887], ["As", 0.4067, 0.4067, 0.4067], ["As", 0.5933, 0.5933, 0.5933]]}, "notes_on_the_results": {"doubts": ["The mean Hall coefficient's sign depends on the scattering: r²SCAN's for equal paths is the opposite of that for equal times, and so may be wrong.", "In r²SCAN its ρλ differs 2.1-fold between directions, so a polycrystal's Hall coefficient can lie far from this mean."]}, "run_times": ["r²SCAN relaxation of the crystal, with a search for lower electronic states, in our DFT code (5 atoms): 163 s on 32 vCPUs (AMD EPYC 9755).", "r²SCAN Fermi sheets at 295 K, with their orbits in a magnetic field, in our DFT code (5 atoms): 52 s on 16 vCPUs (Intel Xeon).", "r²SCAN Fermi sheets at 0 K, with their orbits in a magnetic field, in our DFT code, 2 runs (5 atoms): 20 to 94 s each on 16 vCPUs (AMD EPYC, Intel Xeon).", "PBEsol Fermi sheets at 295 K, with their orbits in a magnetic field, in our DFT code (5 atoms): 28 s on 16 vCPUs (AMD EPYC).", "LAK Fermi sheets at 295 K, with their orbits in a magnetic field, in our DFT code (5 atoms): 68 s on 16 vCPUs (Intel Xeon).", "HSE06 Fermi sheets at 295 K, with their orbits in a magnetic field, in our DFT code (5 atoms): 66 s on 16 vCPUs (AMD EPYC).", "r²SCAN with spin–orbit coupling Fermi sheets at 295 K, with their orbits in a magnetic field, in our DFT code (5 atoms): 59 s on 16 vCPUs (AMD EPYC)."]}